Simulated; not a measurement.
{"formula": "SiC", "crystal": "3C-SiC", "space_group": "F-43m", "property": "how much a point defect lowers the lattice thermal conductivity", "of": {"defect": "In on Si's site", "site": "4a (0, 0, 0)", "charge": -1, "unpaired_electrons": 0, "guest's_distance_from_that_site_in_r²SCAN_Å": 0.0, "masses_amu": {"In": 114.8, "Si": 28.1}, "1e20_per_cm3_as_percent_of_the_atoms": 0.1}, "series": ["Defects on Si's site in 3C-SiC, at a charge of −1, as scatterers of heat", "In on Si's site in 3C-SiC, at each charge, as a scatterer of heat", "In on Si's site in different crystals, at a charge of −1, as a scatterer of heat"], "method": {"programs": "VASP 6.6.1 for the forces, phono3py 4.13 for three-phonon scattering and the Boltzmann equation, FourPhonon 1.3 for four-phonon scattering, and our own scripts for the sum over the three lowest branches, isotope scattering (by Tamura's formula), relaxations, force constants and T-matrix", "steps": ["The defect's spin and starting structure were taken from a separate search of ours in VASP, among several structures. By that search's energies in r²SCAN, set against HSE06's band edges, this is its stable charge for Fermi levels from 0.59 to 2.23 eV above the valence-band top, in a gap of 2.23 eV.", "It was relaxed in r²SCAN in supercells of 64 and 216 sites, and from r²SCAN's structure in HSE06 and in PBEsol in 64, each at that method's own lattice constants, in a uniform background charge. Since one k-point can distort a defect in the small supercell, r²SCAN relaxed it there with 4 symmetric ones, and the force that one alone then leaves was taken out of the other two methods' relaxations. Its distances and stretching constants are given for the large supercell in r²SCAN, and for the small one in the other two.", "In each of those, force constants were calculated for the guest and its first neighbours, and for any far-moved or spin-bearing atoms and their neighbours, by moves of ±0.02 Å, with symmetry used for equivalent atoms. In r²SCAN's small supercell that was done for the nearest 17 atoms, out to about the second neighbours, and every method takes the outer ones' part from there. HSE06 and PBEsol take the change from the small supercell to the large one from r²SCAN. Further out, to about 8 Å, the change in the force constants comes from the defect's strain and the pure crystal's third-order constants.", "Each phonon's rate of scattering is the T-matrix's, which holds to all orders for one defect in an endless crystal (after Mingo and others, 2010). It's averaged over the defect's orientations, multiplied by the concentration, and added to the phonon's other rates. A rate that is given for a frequency is a weighted mean over the phonons within about 12% of it, each scaled to it as the fourth power (or within about 20% and as the square, for the pure crystal's). So near a sharp resonance it can be far from the rate at that very frequency. Mass and bonds interfere, so their separate parts don't add up to the whole. A resonance here is a frequency at which one scattering channel's phase shift rises through an odd multiple of π/2, where that channel scatters as strongly as it can. It may be sharp or very broad, and is counted only if the shift goes on by at least 0.1π before it falls back. The shifts are found with the crystal's spectrum smoothed over about 0.2% of its highest frequency, so a resonance that needs a sharper feature of that spectrum, such as a flat band's edge, isn't counted. In 200 tests on coarser grids of frequencies and wavevectors, 96% gave the same result within 3%. In the others the lowest resonance moved by up to 60%, or was found on only one grid.", "The pure crystal was relaxed in each method, at 0 K and with no thermal expansion. HSE06's was relaxed in r²SCAN with the hybrid's change in the forces and stress added, as found in a supercell of 64 atoms.", "Its harmonic force constants come from moving each atom by ±0.02 Å, in r²SCAN in a supercell of 216 atoms. HSE06's and PBEsol's are those, plus the method's own difference from r²SCAN in 64 atoms. Each supercell has one k-point, away from Γ, and a cutoff of 420 eV. The dipoles' long-range part has VASP's Born charges in PBEsol, and the electronic permittivity in r²SCAN from our DFT code. It's multiplied by 1.02 in HSE06 and 0.92 in PBEsol, as fitted to their distant force constants.", "Its third- and fourth-order constants were fitted to the forces in small, randomly shaken supercells, in r²SCAN and in PBEsol. HSE06 has no fit of its own. It takes r²SCAN's, with the third order multiplied by 1.02, the ratio of the two methods' cubic forces in one shaken supercell.", "The conductivity is the lattice's alone, with three-phonon, four-phonon and natural isotope scattering, and is a mean over directions unless one is named. Relaxation times were summed over a mesh of 29,791 wavevectors, except in the three lowest branches, which our own script summed over 6,000 distinct ones that crowd towards Γ. There the three- and four-phonon rates are interpolated, with the three-phonon ones near Γ calculated on meshes two and four times as fine. For longer waves than were calculated, both are taken to fall as the square of the frequency. What the full solution of the Boltzmann equation adds to the relaxation times' result was taken from a mesh of 9,261 wavevectors, and the tunnelling between branches was added."], "known_error": "This method missed our pass mark against measurements at 300 K. For 11 impurities that give few free carriers, r²SCAN's added thermal resistivity is typically off by a factor of 1.6, either way, where the mark was 1.5. The worst three are off by 2.5 to 3, and the conductivity itself typically by 22%. Of 21 pairs of their samples that differ clearly, 15 are in the right order. A twelfth impurity gave no result. It's much worse for dopants that give free carriers. For five in Si, 3C-SiC and GaN, the measured added resistivity is typically four times r²SCAN's, and can be far more, probably because the carriers' own scattering is left out. So these values aren't those of a crystal with that many free carriers. The change in the force constants is cut off beyond the nearest atoms, in every method alike. Against r²SCAN's own forces for a frozen sound wave, on ten dopants, that put the bonds' part of the scattering off by about 10% in the middle of the acoustic band, and by a typical factor of 1.5 (2.7 at worst) at the lowest frequencies tested, either way. Against published calculations of 12 defects, r²SCAN's added resistivity is within 40% for nine. For three shallow dopants it's about two to four times smaller than theirs, which we haven't explained."}, "results": {"r²SCAN": {"mean_conductivity_at_300_K_without_free_carriers_W_per_m_K": {"pure": 477, "1e17 per cm³": 472, "1e18 per cm³": 444, "1e19 per cm³": 355, "1e20 per cm³": 188, "1e21 per cm³": 55.0}, "defects_per_cm3_that_lower_it_by": {"a tenth": 1.8e+18, "half": 5.3e+19}, "with_1e20_defects_per_cm3": {"fall_at_300_K_percent": 61, "added_thermal_resistivity_at_300_K_m_K_per_kW": 3.2, "conductivity_at_300_K_with_part_of_the_scattering_W_per_m_K": {"the change of mass alone": 190, "the change of the bonds alone": 331}, "other_conductivities_W_per_m_K": {"at 200 K": {"pure": 921, "with_defects": 247}, "at 400 K": {"pure": 317, "with_defects": 152}, "at 600 K": {"pure": 190, "with_defects": 111}, "with boundaries that limit free paths to 20 nm, at 300 K": {"pure": 37.9, "with_defects": 30.9}, "with boundaries that limit free paths to 100 nm, at 300 K": {"pure": 115, "with_defects": 68.6}, "with boundaries that limit free paths to 1000 nm, at 300 K": {"pure": 282, "with_defects": 109}}, "below_which_half_of_the_heat_is_carried_by_relaxation_times_at_300_K": {"frequency_THz": {"pure": 5.7}, "free_path_nm": {"pure": 470}}, "mean_scattering_rates_of_phonons_at_300_K_per_ns": {"2 THz": {"by_the_defects": 1.1, "by_their_mass_alone": 0.8, "by_their_bonds_alone": 0.027, "in_the_pure_crystal": 1.9}, "3 THz": {"by_the_defects": 13, "by_their_mass_alone": 6.3, "by_their_bonds_alone": 0.15, "in_the_pure_crystal": 9.2}, "4 THz": {"by_the_defects": 290, "by_their_mass_alone": 44, "by_their_bonds_alone": 0.68, "in_the_pure_crystal": 8.1}, "6 THz": {"by_the_defects": 110, "by_their_mass_alone": 340, "by_their_bonds_alone": 11, "in_the_pure_crystal": 25}, "8 THz": {"by_the_defects": 66, "by_their_mass_alone": 84, "by_their_bonds_alone": 89, "in_the_pure_crystal": 28}, "12 THz": {"by_the_defects": 69, "by_their_mass_alone": 58, "by_their_bonds_alone": 38, "in_the_pure_crystal": 100}}}, "lowest_resonance": {"frequency_THz": 4.5}, "the_guest's_neighbours": [{"to": "4 C", "distance_Å": 2.12, "stretching_constant_eV_per_Å2": 10.5}], "Si's_neighbours_in_the_pure_crystal": [{"to": "4 C", "distance_Å": 1.89, "stretching_constant_eV_per_Å2": 10.0}], "principal_stiffnesses_against_moving_that_atom_alone_eV_per_Å2": {"In": [20.6, 20.6, 20.6], "Si in the pure crystal": [26.3, 26.3, 26.3]}}, "HSE06": {"mean_conductivity_at_300_K_without_free_carriers_W_per_m_K": {"pure": 517, "1e17 per cm³": 511, "1e18 per cm³": 479, "1e19 per cm³": 378, "1e20 per cm³": 195, "1e21 per cm³": 56.3}, "defects_per_cm3_that_lower_it_by": {"a tenth": 1.6e+18, "half": 4.7e+19}, "with_1e20_defects_per_cm3": {"fall_at_300_K_percent": 62, "added_thermal_resistivity_at_300_K_m_K_per_kW": 3.2, "conductivity_at_300_K_with_part_of_the_scattering_W_per_m_K": {"the change of mass alone": 198, "the change of the bonds alone": 354}, "other_conductivities_W_per_m_K": {"at 200 K": {"pure": 986, "with_defects": 253}, "at 400 K": {"pure": 344, "with_defects": 159}, "at 600 K": {"pure": 207, "with_defects": 116}, "with boundaries that limit free paths to 20 nm, at 300 K": {"pure": 39.1, "with_defects": 31.7}, "with boundaries that limit free paths to 100 nm, at 300 K": {"pure": 121, "with_defects": 71.2}, "with boundaries that limit free paths to 1000 nm, at 300 K": {"pure": 305, "with_defects": 114}}, "below_which_half_of_the_heat_is_carried_by_relaxation_times_at_300_K": {"frequency_THz": {"pure": 5.8}, "free_path_nm": {"pure": 510}}, "mean_scattering_rates_of_phonons_at_300_K_per_ns": {"2 THz": {"by_the_defects": 1.1, "by_their_mass_alone": 0.81, "by_their_bonds_alone": 0.028, "in_the_pure_crystal": 1.9}, "3 THz": {"by_the_defects": 13, "by_their_mass_alone": 6.3, "by_their_bonds_alone": 0.16, "in_the_pure_crystal": 8.5}, "4 THz": {"by_the_defects": 280, "by_their_mass_alone": 44, "by_their_bonds_alone": 0.7, "in_the_pure_crystal": 7.4}, "6 THz": {"by_the_defects": 110, "by_their_mass_alone": 330, "by_their_bonds_alone": 11, "in_the_pure_crystal": 22}, "8 THz": {"by_the_defects": 68, "by_their_mass_alone": 84, "by_their_bonds_alone": 87, "in_the_pure_crystal": 28}, "12 THz": {"by_the_defects": 70, "by_their_mass_alone": 59, "by_their_bonds_alone": 38, "in_the_pure_crystal": 91}}}, "lowest_resonance": {"frequency_THz": 4.5}, "the_guest's_neighbours": [{"to": "4 C", "distance_Å": 2.11, "stretching_constant_eV_per_Å2": 11.1}], "Si's_neighbours_in_the_pure_crystal": [{"to": "4 C", "distance_Å": 1.88, "stretching_constant_eV_per_Å2": 10.5}], "principal_stiffnesses_against_moving_that_atom_alone_eV_per_Å2": {"In": [21.0, 21.0, 21.0], "Si in the pure crystal": [27.0, 27.0, 27.0]}}, "PBEsol": {"mean_conductivity_at_300_K_without_free_carriers_W_per_m_K": {"pure": 463, "1e17 per cm³": 458, "1e18 per cm³": 428, "1e19 per cm³": 338, "1e20 per cm³": 177, "1e21 per cm³": 52.3}, "defects_per_cm3_that_lower_it_by": {"a tenth": 1.5e+18, "half": 4.9e+19}, "with_1e20_defects_per_cm3": {"fall_at_300_K_percent": 62, "added_thermal_resistivity_at_300_K_m_K_per_kW": 3.5, "conductivity_at_300_K_with_part_of_the_scattering_W_per_m_K": {"the change of mass alone": 180, "the change of the bonds alone": 322}, "other_conductivities_W_per_m_K": {"at 200 K": {"pure": 892, "with_defects": 235}, "at 400 K": {"pure": 306, "with_defects": 142}, "at 600 K": {"pure": 182, "with_defects": 103}, "with boundaries that limit free paths to 20 nm, at 300 K": {"pure": 37.5, "with_defects": 30.4}, "with boundaries that limit free paths to 100 nm, at 300 K": {"pure": 113, "with_defects": 67.4}, "with boundaries that limit free paths to 1000 nm, at 300 K": {"pure": 279, "with_defects": 106}}, "below_which_half_of_the_heat_is_carried_by_relaxation_times_at_300_K": {"frequency_THz": {"pure": 5.5}, "free_path_nm": {"pure": 510}}, "mean_scattering_rates_of_phonons_at_300_K_per_ns": {"2 THz": {"by_the_defects": 1.3, "by_their_mass_alone": 0.95, "by_their_bonds_alone": 0.031, "in_the_pure_crystal": 2.6}, "3 THz": {"by_the_defects": 18, "by_their_mass_alone": 7.9, "by_their_bonds_alone": 0.18, "in_the_pure_crystal": 8.7}, "4 THz": {"by_the_defects": 450, "by_their_mass_alone": 62, "by_their_bonds_alone": 0.87, "in_the_pure_crystal": 7.2}, "6 THz": {"by_the_defects": 88, "by_their_mass_alone": 250, "by_their_bonds_alone": 16, "in_the_pure_crystal": 25}, "8 THz": {"by_the_defects": 72, "by_their_mass_alone": 76, "by_their_bonds_alone": 84, "in_the_pure_crystal": 32}, "12 THz": {"by_the_defects": 75, "by_their_mass_alone": 62, "by_their_bonds_alone": 33, "in_the_pure_crystal": 100}}}, "lowest_resonance": {"frequency_THz": 4.3}, "the_guest's_neighbours": [{"to": "4 C", "distance_Å": 2.11, "stretching_constant_eV_per_Å2": 10.5}], "Si's_neighbours_in_the_pure_crystal": [{"to": "4 C", "distance_Å": 1.89, "stretching_constant_eV_per_Å2": 10.1}], "principal_stiffnesses_against_moving_that_atom_alone_eV_per_Å2": {"In": [19.5, 19.5, 19.5], "Si in the pure crystal": [25.2, 25.2, 25.2]}}}, "agreement": "At 300 K, 1e20 of these defects per cm³ lower the mean conductivity by 61% in r²SCAN, 62% in HSE06 and 62% in PBEsol. So the methods agree closely on the added resistivity, whose largest value is 1.09 times the smallest. Beside that of the Si that it replaces, the guest's mean stiffness is 22% lower in r²SCAN, 22% lower in HSE06 and 23% lower in PBEsol. In every method the change of mass alone scatters more than that of the bonds. The lowest resonance is at 4.5 THz in r²SCAN, 4.5 THz in HSE06 and 4.3 THz in PBEsol.", "structure": {"host": {"cell_in_Å": {"r²SCAN": {"a": 4.354}, "HSE06": {"a": 4.344}, "PBEsol": {"a": 4.358}}, "sites_in_r²SCAN": [["Si", "4a", 0.0, 0.0, 0.0], ["C", "4c", 0.25, 0.25, 0.25]], "starting_structure": "a measured one from the Crystallography Open Database"}, "the_guest's_place_in_r²SCAN_as_fractions_of_the_cell": [0.0, 0.0, 0.0], "nearby_atoms_in_r²SCAN_in_Å_from_the_guest_with_x_along_a_and_y_in_the_plane_of_a_and_b": [["In", 0.0, 0.0, 0.0], ["C", 1.23, 1.23, 1.23], ["C", -1.23, 1.23, -1.23], ["C", 1.23, -1.23, -1.23], ["C", -1.23, -1.23, 1.23], ["Si", 2.2, 2.2, 0.02], ["Si", -2.2, -2.2, 0.02], ["Si", -2.2, 0.02, -2.2], ["Si", -0.02, 2.2, -2.2], ["Si", 2.2, 0.02, 2.2], ["Si", -0.02, -2.2, 2.2], ["Si", 2.2, -2.2, -0.02], ["Si", 0.02, -2.2, -2.2], ["Si", 2.2, -0.02, -2.2], ["Si", -2.2, 2.2, -0.02], ["Si", -2.2, -0.02, 2.2], ["Si", 0.02, 2.2, 2.2]]}, "notes": {"on all the methods": ["These values are for this defect alone, spread at random, with no clusters or precipitates. The higher concentrations may be far more than the crystal can dissolve.", "A charged defect comes with free carriers or with other defects that balance its charge, and their own scattering is left out, as is any heat that carriers conduct. For a shallow dopant, the free carriers can scatter more than the dopant does.", "The charge's pull on the ions is included only within the supercell. In 16 tests in r²SCAN, carrying it on to 11 Å by Coulomb's law typically raised the added resistivity by about 10% (from −4 to +21%), so it's probably a little low here, unless other charges screen that pull. The rates at the lowest frequencies typically rose by half, and at most nearly threefold, while some others fell. In 56 more tests it moved the lowest resonance by over 10% in about a tenth, and at most by a factor of two.", "Spin–orbit coupling is left out.", "In r²SCAN, the added resistivity at 1e20 per cm³ changes by 6.3% without the finest mesh of wavevectors, by relaxation times, and by 0.95% if the second neighbours' own force constants come from the strain alone.", "In the small supercell, one k-point leaves a force of up to 0.10 eV/Å in r²SCAN on the structure that was relaxed with several. So the defect feels its periodic images strongly there, and the other methods' differences from r²SCAN are less sure.", "The pure crystal's own force constants and scattering rates were calculated once beforehand, in 93 core-hours, which the runs below leave out.", "VASP prints its BRMIX warning once in a charged cell's first, rough run, since that starts from neutral atoms' density. That one is harmless."]}, "run_times": ["r²SCAN relaxation in VASP, 2 runs (64 to 216 atoms): 254 to 653 s each on 32 vCPUs (AMD EPYC).", "r²SCAN relaxation in VASP (64 atoms): 38 s on 16 vCPUs (AMD EPYC).", "r²SCAN force constants in VASP (64 atoms): 340 s on 16 vCPUs (AMD EPYC).", "the change in the force constants, and the supercell's stability, 4 runs: 1 to 2 s each on 4 vCPUs (AMD EPYC).", "r²SCAN force constants in VASP, 2 runs (216 atoms): 1,221 to 1,244 s each on 32 vCPUs (AMD EPYC, Intel Xeon).", "the T-matrix, and the Boltzmann equation in phono3py, 3 runs: 294 to 382 s each on 16 vCPUs (AMD EPYC, Intel Xeon).", "the scattering's phase shifts, for any resonances, 3 runs: 95 to 125 s each on 16 vCPUs (AMD EPYC).", "HSE06 relaxation in VASP (64 atoms): 202 s on 16 vCPUs (AMD EPYC).", "HSE06 force constants in VASP (64 atoms): 437 s on 16 vCPUs (Intel Xeon).", "PBEsol relaxation in VASP (64 atoms): 51 s on 16 vCPUs (AMD EPYC).", "PBEsol force constants in VASP (64 atoms): 143 s on 16 vCPUs (AMD EPYC)."]}